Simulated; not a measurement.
{"formula": "Ca2Ni3IrAs4", "space_group": "P-4m2", "property": "electric field gradients and quadrupole couplings", "method": {"name": "r²SCAN", "program": "our DFT code", "known_error": "These runs use our DFT code's usual PAW data, as the ground state did."}, "notes": ["The gradients are for atoms at rest. Vzz is the tensor's principal value of largest size. A coupling is the size of eQVzz/h, for the isotope's tabulated quadrupole moment Q (Stone, IAEA, INDC(NDS)-0833, 2021). A site's number counts its element's sites in the structure's order.", "Spin–orbit coupling is left out, which can move the gradients at and beside Ir. In our tests it moved some heavy elements' by next to nothing, and Bi's in Bi₂Se₃ by over half.", "The gradients are those of the magnetic state, whose order, uneven filling of the orbitals or slight distortion can give a site a gradient or an asymmetry that the structure's symmetry forbids. Where it makes a site's atoms differ, the largest is given. An NQR line leaves out the hyperfine field of that order, which would split it.", "The gradient at Ir depends on how its open d shell is filled, which spin–orbit coupling, left out here, can change. In our tests on four salts of Fe with nearly degenerate d orbitals, the splittings were mostly 1.6 to 3 times too large.", "The remaining notes are on the crystal's structure and ground state.", "r²SCAN can give a metal moments that are too large, or that the real one lacks, and can choose the wrong order."], "caution": "Some of these results are doubtful; see the notes after them.", "values": {"sites": {"Ca": {"Vzz_1e21_V_per_m2": 0.28, "asymmetry": 0.95, "isotope": "43Ca", "quadrupole_coupling_size_MHz": 0.273, "highest_NQR_line_MHz": 0.053}, "Ni1": {"Vzz_1e21_V_per_m2": -4.62, "asymmetry": 0.0, "isotope": "61Ni", "quadrupole_coupling_size_MHz": 18.1, "highest_NQR_line_MHz": 9.04}, "Ni2": {"Vzz_1e21_V_per_m2": 1.28, "asymmetry": 0.71, "isotope": "61Ni", "quadrupole_coupling_size_MHz": 5.0, "highest_NQR_line_MHz": 2.7}, "Ir": {"Vzz_1e21_V_per_m2": -12.0, "asymmetry": 0.0, "Vzz_axis": "along c", "isotope": "191Ir", "quadrupole_coupling_size_MHz": 238, "highest_NQR_line_MHz": 119}, "As1": {"Vzz_1e21_V_per_m2": -12.3, "asymmetry": 0.0, "isotope": "75As", "quadrupole_coupling_size_MHz": 92.6, "highest_NQR_line_MHz": 46.3}, "As2": {"Vzz_1e21_V_per_m2": -12.1, "asymmetry": 0.0, "isotope": "75As", "quadrupole_coupling_size_MHz": 90.6, "highest_NQR_line_MHz": 45.3}, "As3": {"Vzz_1e21_V_per_m2": -3.53, "asymmetry": 0.14, "isotope": "75As", "quadrupole_coupling_size_MHz": 26.5, "highest_NQR_line_MHz": 13.3}}}, "structure": {"cell": {"a": 4.119, "c": 9.752}, "sites": [["Ca", "2g", 0, 0.5, 0.2551], ["Ni", "1a", 0, 0, 0], ["Ni", "2g", 0, 0.5, 0.62], ["Ir", "1b", 0.5, 0.5, 0], ["As", "1c", 0.5, 0.5, 0.5], ["As", "1d", 0, 0, 0.5], ["As", "2g", 0, 0.5, 0.8581]], "relaxed_in": "r²SCAN", "starting_structure": "a calculated one from the Alexandria database"}, "ground_state": {"method": "r²SCAN", "program": "our DFT code", "energy_above_hull_meV_per_atom": 35, "magnetic_order": "ferromagnetic", "kind_of_order_is_decided_in_this_method": false}, "notes_on_the_results": {"notes": ["By Löwdin's projections in our DFT code, Ir's d orbitals hold 8.14 electrons, and dxy + dx²−y² − (dxz + dyz)/2 − dz² is −0.11, with z along the axis of Vzz. These counts move charge from anions to cations, so they compare only between sites with like neighbours, and to about 0.03 electron. A positive imbalance makes Vzz more positive, but uneven p orbitals, which aren't counted, often outweigh it.", "The gradient at Ir is less sure than the known error says.", "The gradient at Ni1 and Ni2 is less sure than the known error says. In our repeats of gradients over 0.3 × 10²¹ V/m² that passed our other checks, our DFT code's and VASP's sizes differed by over a quarter at 17 of 48 sites of Ni, against 4% of the sites of most other elements.", "At Ca, Ni1, Ni2, As1, As2 and As3, a coarser mesh of k-points may change the gradient by up to a quarter, or by 0.04 × 10²¹ V/m² where it is small.", "Where the asymmetry is near 1, Vzz's sign and axis say little.", "The remaining notes are on the crystal's structure and ground state.", "The magnetic order is undecided, since the lowest states are too close to rank with confidence."]}, "run_times": {"this_property": ["Our DFT code, r²SCAN single point with electric field gradients (10 atoms, 2,352 k-points, spin-polarised): 75 s on 16 vCPUs (Intel Xeon).", "Our DFT code, r²SCAN single point with electric field gradients on a coarser k-mesh as a check (10 atoms, 1,152 k-points, spin-polarised): 3.8 min on 4 vCPUs (Intel Xeon).", "Our DFT code, r²SCAN single point (10 atoms, 576 k-points, spin-polarised): 55 s on 16 vCPUs (AMD EPYC).", "Together these used 50 vCPU-minutes."]}}